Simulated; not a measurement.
{"formula": "NiRuCuSi", "space_group": "F-43m", "property": "Mössbauer parameters", "of": {"nucleus": "99Ru"}, "method": {"name": "r²SCAN", "program": "dft", "known_error": "In our tests its isomer shifts missed 11 measured ones by 0.06 mm/s on average, of a range of 1.9."}, "notes": ["The parameters are for atoms at rest. Velocities are for the γ ray of 89.4 keV.", "The isomer shift is against Ru metal, from the density at the nucleus by a straight line that is fitted to the measured shifts of 11 sites. Four of those are complex ions, which we calculated in salts of our own choice."], "structure": {"cell": {"a": 5.712}, "sites": [["Ni", "4a", 0, 0, 0], ["Ru", "4b", 0.5, 0.5, 0.5], ["Cu", "4c", 0.25, 0.25, 0.25], ["Si", "4d", 0.75, 0.75, 0.75]], "relaxed_in": "r²SCAN", "starting_structure": "a calculated one from the Alexandria database"}, "values": {"sites": {"Ru": {"isomer_shift_mm_per_s": -0.39, "quadrupole_coupling_mm_per_s": 0}}}, "ground_state": {"method": "r²SCAN", "program": "dft", "energy_above_hull_meV_per_atom": 101, "magnetic_order": "none"}, "notes_on_the_results": {"notes": ["By Löwdin's projections, Ru's d orbitals hold 7.70 electrons. These counts move charge from anions to cations, so they compare only between sites with like neighbours, and to about 0.03 electron."]}, "run_times": {"this_property": ["r²SCAN single point with electric field gradients, 2 runs (4 atoms): 12 s (20×20×20 k-mesh) and 24 s (28×28×28 k-mesh) on 4 vCPUs (AMD EPYC).", "r²SCAN single point (4 atoms, 17×17×17 k-mesh): 14 s on 4 vCPUs (AMD EPYC).", "Together these used 3.3 vCPU-minutes."]}}